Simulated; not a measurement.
{"formula": "V3Mn2Rh", "space_group": "P4/mmm", "property": "magnetic ordering temperature, exchange couplings and magnons", "method": {"name": "r²SCAN linear response, with a classical Monte Carlo", "program": "The DFT code and UppASD 6.0.2"}, "notes": ["The spins are turned slightly, with all the electrons free to relax, and the energy is mapped on E = −Σ J e·e over pairs of unit vectors, so a positive J favours parallel spins.", "In a ferrimagnet the Curie–Weiss temperature describes only the susceptibility far above the transition, and says little about the transition itself.", "The Curie–Weiss temperature is much rougher than an ordering temperature, and can have the wrong sign where couplings compete.", "A coupling's neighbours are the number of such pairs that an atom of its first site has, on average.", "An element's sites are numbered as they come in the structure.", "The remaining notes are on the crystal's structure and ground state.", "r²SCAN can give a metal moments that are too large, or that the real one lacks, and can choose the wrong order.", "r²SCAN's large moments on V made several metals' volumes over 5% too large in our tests."], "caution": "Some of these results are doubtful; see the notes after them.", "values": {"curie_temperature_K": 2260, "mean_field_temperature_K": 3220, "curie_weiss_temperature_K": -4650, "model_keeps_the_order": true, "magnon_bandwidth_meV": 879, "spin_wave_stiffness_meV_Å2": 13400, "exchange_stiffness_pJ_per_m": 47, "mean_spins_with_what_they_induce_μB": {"V1": 2.24, "V2": 1.98, "Mn": 2.74}, "chief_couplings": [{"pair": "V1–Mn", "distance_Å": 2.58, "neighbours": 8, "spins": "opposed", "J_meV": -145.4}, {"pair": "V2–Mn", "distance_Å": 2.58, "neighbours": 4, "spins": "opposed", "J_meV": -116.9}, {"pair": "V2–Mn", "distance_Å": 4.94, "neighbours": 4, "spins": "opposed", "J_meV": -9.1}, {"pair": "V2–Mn", "distance_Å": 4.94, "neighbours": 8, "spins": "opposed", "J_meV": -6.6}, {"pair": "V1–V1", "distance_Å": 2.97, "neighbours": 4, "spins": "parallel", "J_meV": -43.0}, {"pair": "V2–V2", "distance_Å": 2.97, "neighbours": 4, "spins": "parallel", "J_meV": -20.0}, {"pair": "V2–V2", "distance_Å": 3.19, "neighbours": 1, "spins": "parallel", "J_meV": 29.0}, {"pair": "V2–V2", "distance_Å": 5.28, "neighbours": 4, "spins": "parallel", "J_meV": 24.6}, {"pair": "Mn–Mn", "distance_Å": 2.97, "neighbours": 5, "spins": "parallel", "J_meV": -21.9}, {"pair": "Mn–Mn", "distance_Å": 4.21, "neighbours": 8, "spins": "parallel", "J_meV": -17.9}, {"pair": "V1–V2", "distance_Å": 2.99, "neighbours": 2, "spins": "parallel", "J_meV": -44.6}]}, "structure": {"cell": {"a": 2.973, "c": 9.171}, "sites": [["V", "1a", 0, 0, 0], ["V", "2g", 0, 0, 0.3259], ["Mn", "2h", 0.5, 0.5, 0.1623], ["Rh", "1d", 0.5, 0.5, 0.5]], "relaxed_in": "r²SCAN", "starting_structure": "a calculated one from the Alexandria database"}, "ground_state": {"method": "r²SCAN", "program": "dft", "energy_above_hull_meV_per_atom": 60, "magnetic_order": "ferrimagnetic"}, "notes_on_the_results": {"notes": ["Its ordering temperature is far above any that has been measured, so it is probably much too high.", "In this calculation it is a metal.", "All of one atom's couplings add up to: V1 +997, V2 +514, Mn +924 meV. In such a sum each counts as positive where it favours this order. The model fades them out between 12 and 24 Å, and each sum is of the faded ones, though the chief couplings are given whole. In the model, parallel spins lie 955 meV per spin above this order, with the structure held.", "In the model this order is stable against every small turn, so no spiral, canting or other order lies lower.", "The magnons are from linear spin-wave theory without anisotropy. The higher magnons would be broadened by the electrons' spin flips.", "The response is on a k-mesh of 1,152 points, with a smearing of 0.1 eV.", "A metal's distant couplings converge slowly. In our test on 142 metals of up to 16 atoms, by the force theorem, a k-mesh 1.5 times as fine, with the couplings faded out by 36 Å, changed the mean-field temperature by a median 1%. It changed those stiffnesses and magnon speeds that we would give as values by a median 3%, and one in ten by over 14%, and it reversed the order's stability against small turns in 9 of the metals."]}, "run_times": {"this_property": ["r²SCAN single point (6 atoms, 243 k-points, spin-polarised, light settings): 7 s on 4 vCPUs (AMD EPYC).", "r²SCAN single point with exchange couplings (6 atoms, 1,152 k-points, spin-polarised): 14 min on 4 vCPUs (Intel Xeon).", "UppASD, classical Heisenberg Monte Carlo temperature scan with the model's ground state and spin waves (5 spins and 9,032 couplings per cell, supercells of some thousands of spins): 12 min on 4 vCPUs (Intel Xeon).", "Together these used 1.8 vCPU-hours."]}}